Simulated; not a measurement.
{"formula": "PdV4Te8", "space_group": "R-3m", "property": "band gap", "method": {"name": "HSE06, without phonons or spin–orbit coupling", "program": "dft", "known_error": "In our tests HSE06 left no gap in two magnets that are measured to have one of about 1 eV or more."}, "notes": ["The calculation keeps the crystal's symmetry, so it could miss a gap that needs orbitals or charges to order, or atoms to pair.", "Spin–orbit coupling, which is left out, can open a gap in a partly filled 4d or 5d shell.", "The remaining notes are on the crystal's structure and ground state.", "r²SCAN+rVV10 can give a metal moments that are too large, or that the real one lacks, and can choose the wrong order."], "caution": "The crystal's structure or ground state is in some doubt; see the notes after the results.", "values": {"band_gap_eV": 0.0}, "structure": {"cell": {"a": 7.385, "c": 21.031}, "sites": [["Pd", "3a", 0, 0, 0], ["V", "3b", 0, 0, 0.5], ["V", "9d", 0.5, 0, 0.5], ["Te", "6c", 0, 0, 0.2477], ["Te", "18h", 0.1648, 0.8352, 0.0845]], "relaxed_in": "r²SCAN+rVV10", "starting_structure": "a calculated one from the Alexandria database"}, "ground_state": {"method": "r²SCAN+rVV10", "program": "dft", "energy_above_hull_meV_per_atom": 146, "band_gap_eV": 0.0, "band_gap_with_spin_orbit_eV": 0.0, "magnetic_order": "ferrimagnetic", "kind_of_order_is_decided_in_this_method": false}, "notes_on_the_results": {"notes": ["Neither spin has a gap at the Fermi level in HSE06.", "The remaining notes are on the crystal's structure and ground state.", "The magnetic order is undecided, since the lowest states are too close to rank with confidence.", "The V ions lie on a symmetry axis and, by a rough count from the net moment, may have their d level partly filled, and no run started from a Jahn–Teller distortion that alternates from ion to ion. So r²SCAN+rVV10 could have missed a gap that needs such a distortion, or an order of the orbitals or charges."]}, "run_times": {"this_property": ["HSE06 single point with band energies (13 atoms, 4×4×4 k-mesh, bands at 8 k-points, spin-polarised): 12 min on 16 vCPUs (Intel Xeon).", "HSE06 single point with band energies (13 atoms, 4×4×4 k-mesh, bands at 8 k-points, spin-polarised): 9.1 min on 32 vCPUs (Intel Xeon).", "PBEsol+U single point, 6 runs (13 atoms, 2×2×2 k-mesh, spin-polarised): 8 to 27 s each on 4 vCPUs (Intel Xeon), summing to 1.8 min.", "PBEsol+U search for the lowest filling of the orbitals (13 atoms, 2×2×2 k-mesh, spin-polarised, light settings): 2.1 min on 4 vCPUs (Intel Xeon).", "Together these used 8.4 vCPU-hours."]}}